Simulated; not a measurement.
{"formula": "Mg2ZnP2", "space_group": "P3m1", "property": "large polarons", "method": {"name": "r²SCAN, by Fröhlich's model and Feynman's solution of it, from the band masses, the Born charges and the vibrations at Γ", "program": "dft", "known_error": "In our tests on six simple semiconductors and halides, the electrons' coupling lay within 20% of the value that follows from measurements in five (listed by Devreese, arXiv:cond-mat/0004497) and was half of it in CuCl (whose measured phonon we took from memory), and holes, edges of d or f bands and compounds of Pb, Bi or Po weren't tested."}, "notes": ["Masses are in electron masses, at the polar phonons' energy from each band edge, and α is the Fröhlich coupling. The model leaves out short-range forces, which can trap a carrier whatever its α.", "Here k is in the reciprocal vectors of the cell that is given.", "The remaining notes are on the crystal's structure and ground state.", "The gap in r²SCAN is typically 20 to 30% too narrow, by our tests."], "caution": "Some of these results are doubtful; see the notes after them.", "values": {"electron_frohlich_coupling": 0.664, "electron_polaron_binding_meV": 25, "electron_polaron_mass_m_e": 0.31, "hole_frohlich_coupling": 0.974, "hole_polaron_binding_meV": 37, "hole_polaron_mass_m_e": 0.57, "mean_longitudinal_polar_phonon_meV": 38}, "structure": {"cell": {"a": 4.015, "c": 6.551}, "sites": [["Mg", "1a", 0, 0, 0], ["Mg", "1b", "1/3", "2/3", 0.3596], ["Zn", "1c", "2/3", "1/3", 0.7272], ["P", "1a", 0, 0, 0.6099], ["P", "1c", "2/3", "1/3", 0.1335]], "relaxed_in": "r²SCAN", "starting_structure": "a calculated one from the Materials Project"}, "ground_state": {"method": "r²SCAN", "program": "dft", "energy_above_hull_meV_per_atom": 15, "magnetic_order": "none"}, "notes_on_the_results": {"notes": ["ε∞ is 9.30 and ε₀ is 23.7, and 1/ε∞ − 1/ε₀, as a mean over directions, is 0.0652. The longitudinal polar modes that screen most lie between 23 and 50 meV.", "Electrons, at a point near k = (0.43, 0, 0.35): the conductivity mass is 0.27, and α uses ⟨√m⟩² = 0.28. Summed over the polar modes, α is 0.66, and with a mean phonon of 38 meV the length √(ħ/2mω) is 19.0 Å. The polaron is bound by 25.3 meV, and its mass is 0.31. By direction and band, the masses run from about 0.17 to 0.57 or more, so one mass stands for them only roughly.", "Holes, at Γ: the conductivity mass is 0.44, and α uses ⟨√m⟩² = 0.61. Summed over the polar modes, α is 0.97, and with a mean phonon of 38 meV the length √(ħ/2mω) is 12.9 Å. The polaron is bound by 37.2 meV, and its mass is 0.57. With the band's anisotropy, the coupling adds to the polaron's mass, to first order, as α = 1.47 would in a round band. By direction and band, the masses run from about 0.12 to 1.7 or more, so one mass stands for them only roughly.", "Each band within 0.12 eV of an edge is calculated out to 0.4 Å⁻¹ from it, and interpolated smoothly between the calculated directions. The conductivity mass is from the carriers' mean squared speed in those bands, by Boltzmann's weights. Their kT is set to two fifths of the phonons' energy, so that a parabolic band's current would be carried at that energy.", "For the coupling and the range of masses, a band is taken as a parabola in each direction, which understates α and the polaron's mass where it flattens further out. Where it doesn't reach the phonons' energy, the parabola is fitted where it comes nearest to that, and is rough. In the coupling, a split-off band counts by its Boltzmann factor at 300 K, or is left out if it's over 0.04 eV away and flat in some direction. A polaron's mass is the conductivity mass times the factor that Feynman's whole solution gives for the ellipsoid that best fits its band.", "With so narrow a calculated gap, ε∞ and a light band's mass can be far off, and the polarons' values with them."]}, "run_times": {"this_property": ["r²SCAN DFPT Γ-point phonons, permittivity and Born charges with their ground state (5 atoms, 196 k-points, 600-point k-mesh for the density and further k-points of its own for the field's response): 52 s on 4 vCPUs (AMD EPYC 9R45).", "r²SCAN single point with band energies, 4 runs (5 atoms, 144 k-points): from 6 s (bands at 1 k-point) to 9 s (bands at 197 k-points) on 4 vCPUs (AMD EPYC), summing to 29 s.", "Together these used 5.4 vCPU-minutes."]}}